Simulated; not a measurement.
{"formula": "ErAsSe", "space_group": "Pnma", "property": "phonon spectrum", "method": {"name": "harmonic phonons by finite displacements in r²SCAN", "program": "Our DFT code for the forces and phonopy 4.13 for the interpolation, with our own scripts for the force constants and sums", "known_error": "In our tests on crystals that r²SCAN makes metals without moments, the entropy at 298 K was typically 2% from the measured one and at worst 13% too low (13 crystals), the highest optical frequency at Γ, without any longitudinal shift, typically 4% and at worst 14% (14), and the zone's boundary wasn't tested."}, "notes": ["The force constants are from frozen waves at 8 distinct wavevectors, on a superlattice that is at least 7 Å across. The softest waves were calculated again with more k-points.", "The electrons are smeared by 0.15 eV, which weakens any anomaly that comes from the Fermi surface.", "On a superlattice under 10 Å across the displacements may be off by 5% or more, since it has few of the long waves on which they rest.", "The sums over the modes are given whether or not the crystal survives to each temperature, and leave out anharmonicity, thermal expansion and the electrons' part.", "The sums also lack the part of the 4f electrons that are held in the core.", "The k-points can move a metal's low modes far: in our tests a denser mesh raised one by half in one metal, and made a large imaginary one real in another.", "An instability that the Fermi surface causes between the calculated wavevectors could be missed, as could a weak one to a uniform strain.", "The Debye temperature is that of a Debye spectrum with the same mean frequency, and can lie far from the usual one, which rests on the sound waves.", "The dispersion's lines are in the reciprocal axes of the conventional cell, and run from Γ up to the wave that doubles the primitive cell. A point with * is interpolated, which is least sure for the lowest branches, and can make a real mode imaginary. On a superlattice under 10 Å across, a low mode with * can be off by half or more, as one was in our test of HfVGe.", "Wavevectors q are in the reciprocal axes of the conventional cell.", "Our tests of these vibrations against measurement had no crystal with a partly filled 4f shell in the core.", "The remaining notes are on the crystal's structure and ground state.", "Er is calculated as trivalent, with its 4f electrons held in the core, so their moment and levels are left out. Its PAW file is pslibrary's, regenerated with an added f projector that was set by agreement with VASP."], "caution": "Some of these results are doubtful; see the notes after them.", "values": {"has_imaginary_modes": false, "highest_frequency_cm-1": 230, "optical_frequencies_at_gamma_cm-1": [38, 39, 46, 46, 64, 68, 73, 77, 80, 81, 82, 87, 90, 94, 120, 128, 129, 148, 158, 158, 159, 159, 160, 161, 164, 171, 172, 180, 180, 181, 181, 187, 189], "frequencies_at_zone_boundary_cm-1": {"q = (1/2, 0, 0)": [22, 22, 22, 22, 40, 40, 58, 58, 59, 59, 80, 80, 84, 84, 106, 106, 110, 110, 131, 131, 158, 158, 159, 159, 163, 163, 165, 165, 172, 172, 180, 180, 181, 181, 195, 195], "q = (1/2, 0, 1/2)": [79, 79, 86, 86, 92, 92, 93, 93, 115, 115, 119, 119, 132, 132, 134, 134, 146, 146, 146, 146, 157, 157, 158, 158, 158, 158, 169, 169, 195, 195, 196, 196, 201, 201, 230, 230], "q = (0, 0, 1/2)": [79, 79, 86, 86, 92, 92, 93, 93, 115, 115, 119, 119, 129, 129, 137, 137, 145, 145, 146, 146, 156, 156, 158, 158, 158, 158, 169, 169, 194, 194, 196, 196, 201, 201, 230, 230], "q = (0, 1/2, 0)": [81, 81, 82, 82, 92, 92, 93, 93, 125, 125, 129, 129, 138, 138, 140, 140, 149, 149, 149, 149, 157, 157, 158, 158, 163, 163, 165, 165, 194, 194, 196, 196, 203, 203, 203, 203], "q = (1/2, 1/2, 0)": [82, 82, 82, 82, 93, 93, 93, 93, 127, 127, 127, 127, 139, 139, 139, 139, 149, 149, 149, 149, 158, 158, 158, 158, 164, 164, 164, 164, 195, 195, 195, 195, 203, 203, 203, 203], "q = (0, 1/2, 1/2)": [85, 85, 86, 86, 92, 92, 98, 98, 100, 100, 105, 105, 111, 111, 111, 111, 136, 136, 138, 138, 149, 149, 151, 151, 168, 168, 169, 169, 172, 172, 173, 173, 195, 195, 195, 195], "q = (1/2, 1/2, 1/2)": [86, 86, 86, 86, 94, 94, 94, 94, 104, 104, 104, 104, 111, 111, 111, 111, 137, 137, 137, 137, 150, 150, 150, 150, 169, 169, 169, 169, 173, 173, 173, 173, 195, 195, 195, 195]}, "dispersion_cm-1": {"(ζ, 0, 0)": {"ζ = 0": [0, 0, 0, 38, 39, 46, 46, 64, 68, 73, 77, 80, 81, 83, 87, 90, 94, 120, 128, 129, 148, 157, 158, 159, 159, 160, 161, 164, 171, 172, 179, 180, 181, 181, 187, 189], "ζ = 1/4*": [10, 11, 21, 32, 32, 50, 52, 58, 64, 65, 76, 82, 82, 86, 93, 101, 104, 115, 129, 130, 156, 157, 158, 159, 160, 162, 162, 165, 168, 176, 180, 180, 181, 181, 191, 192], "ζ = 1/2": [22, 22, 22, 22, 40, 40, 58, 58, 59, 59, 80, 80, 84, 84, 106, 106, 110, 110, 131, 131, 158, 158, 159, 159, 163, 163, 165, 165, 172, 172, 180, 180, 181, 181, 195, 195]}, "(0, ζ, 0)": {"ζ = 0": [0, 0, 0, 38, 39, 46, 46, 64, 68, 73, 77, 80, 81, 83, 87, 90, 94, 120, 128, 129, 148, 157, 158, 159, 159, 160, 161, 164, 171, 172, 179, 180, 181, 181, 187, 189], "ζ = 1/4*": [45, 62, 64, 70, 72, 74, 81, 89, 101, 102, 107, 110, 110, 113, 124, 125, 141, 143, 145, 147, 150, 155, 155, 158, 160, 161, 163, 169, 174, 174, 182, 182, 189, 189, 191, 193], "ζ = 1/2": [81, 81, 82, 82, 92, 92, 93, 93, 125, 125, 129, 129, 138, 138, 140, 140, 149, 149, 149, 149, 157, 157, 158, 158, 163, 163, 165, 165, 194, 194, 196, 196, 203, 203, 203, 203]}, "(0, 0, ζ)": {"ζ = 0": [0, 0, 0, 38, 39, 46, 46, 64, 68, 73, 77, 80, 81, 83, 87, 90, 94, 120, 128, 129, 148, 157, 158, 159, 159, 160, 161, 164, 171, 172, 179, 180, 181, 181, 187, 189], "ζ = 1/4*": [45, 61, 62, 70, 70, 72, 79, 88, 88, 91, 101, 104, 110, 110, 115, 123, 134, 140, 146, 147, 150, 154, 156, 158, 162, 162, 164, 165, 173, 174, 181, 182, 190, 192, 209, 209], "ζ = 1/2": [79, 79, 86, 86, 92, 92, 93, 93, 115, 115, 119, 119, 129, 129, 137, 137, 145, 145, 146, 146, 156, 156, 158, 158, 158, 158, 169, 169, 194, 194, 196, 196, 201, 201, 230, 230]}}, "density_of_states": {"bin_width_cm-1": 20, "percent_of_modes": [0, 1, 2, 7, 15, 12, 12, 18, 16, 16, 2, 0]}, "mean_frequency_cm-1": 136, "mean_frequency_by_element_cm-1": {"Er": 106, "As": 146, "Se": 157}, "debye_temperature_of_the_mean_frequency_K": 261, "widest_gap_cm-1": 0, "zero_point_energy_meV_per_atom": 25.3, "vibrational_free_energy_meV_per_atom": {"50 K": 25, "100 K": 20, "200 K": -2, "298 K": -35, "600 K": -182, "1000 K": -436}, "vibrational_entropy_J_per_K_mol_atoms": {"50 K": 4.0, "100 K": 13.5, "200 K": 27.9, "298 K": 37.3, "600 K": 54.4, "1000 K": 67.1}, "isochoric_heat_capacity_J_per_K_mol_atoms": {"50 K": 8.9, "100 K": 18.1, "200 K": 22.9, "298 K": 24.0, "600 K": 24.7, "1000 K": 24.9}, "isochoric_specific_heat_at_298_K_J_per_g_K": 0.224, "mean_on_site_force_constant_N_per_m": {"Er": 122, "As": 101, "Se": 120}, "rms_displacement_along_one_axis_at_298_K_Å": {"Er": 0.076, "As": 0.082, "Se": 0.075}, "rms_displacement_along_one_axis_at_0_K_Å": {"Er": 0.033, "As": 0.041, "Se": 0.039}, "rms_displacement_by_axis_at_298_K_Å": {"Er": {"a": 0.083, "b": 0.072, "c": 0.072}, "As": {"a": 0.084, "b": 0.082, "c": 0.079}, "Se": {"a": 0.08, "b": 0.071, "c": 0.072}}}, "structure": {"cell": {"a": 17.328, "b": 3.862, "c": 3.896}, "sites": [["Er", "4c", 0.1397, 0.25, 0.2353], ["As", "4c", 0.0016, 0.25, 0.7154], ["Se", "4c", 0.3124, 0.25, 0.2376]], "relaxed_in": "r²SCAN", "starting_structure": "a calculated one from the Materials Project"}, "ground_state": {"method": "r²SCAN", "program": "our DFT code", "energy_above_hull_meV_per_atom": 0, "magnetic_order_without_4f_moments": "none"}, "notes_on_the_results": {"notes": ["The zone's boundary is listed only where a wave doubles the cell. The softest mode there has 54% of its kinetic energy on Er, 25% on Se and 21% on As.", "The spectrum has no gap wider than 6 cm⁻¹.", "It's calculated as a metal, without LO–TO splitting, so if the real crystal has a gap, the top of each band of modes may be too low.", "The remaining notes are on the crystal's structure and ground state.", "The ground state's bands, in r²SCAN, touch or overlap only slightly, and that functional can close a real gap."]}, "run_times": {"this_property": ["Our DFT code, r²SCAN single point (12 atoms, 256 k-points): 51 s on 4 vCPUs (AMD EPYC).", "Our DFT code, r²SCAN single point, 57 runs: from 24 s (12 atoms, 256 k-points) to 3.2 min (24 atoms, 288 k-points) on 16 vCPUs (AMD EPYC), summing to 77 min.", "phonopy, phonon spectrum and thermal properties from given force constants (12 atoms): 2 s on 4 vCPUs (Intel Xeon).", "phonopy, phonon density of states from given force constants (12 atoms): 1 s on 4 vCPUs (Intel Xeon).", "phonopy, phonon dispersion from given force constants (12 atoms): 1 s on 4 vCPUs (Intel Xeon).", "Together these used 21 vCPU-hours."]}}